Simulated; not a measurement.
{"formula": "La2ZnTi2O8", "space_group": "P-4m2", "property": "Seebeck coefficient against doping and temperature", "of": {"carriers": "holes"}, "method": {"name": "Boltzmann equation at a constant relaxation time, on r²SCAN's bands with spin–orbit coupling", "program": "The DFT code and BoltzTraP2 26.3.1", "known_error": "In our only tests with gaps over 1 eV in r²SCAN, on three oxides and TiCoSb, whose gaps reach 2.2 eV, it fell short of all 14 measured coefficients, typically by a third. Our checks add no k-points between the lines that a note describes, so a value can occasionally be off by several times what they show, above all where many bands cross near an edge, as in a supercell."}, "notes": ["Each mass is that of one parabolic band with as many holes and the same conductivity or Seebeck coefficient.", "While one sign of carrier conducts, the coefficient depends on how the relaxation time changes with energy, and not on its length. The second set of values has scattering in proportion to the density of states, which in doped crystals missed measurements by more, nearly always falling short, and sometimes had the wrong sign.", "Doping only moves the Fermi level in the static crystal's bands, which is crude at 10²¹ per cm³. Phonon drag and polarons are left out, and whether the crystal can be so doped or so heated isn't calculated.", "The remaining notes are on the crystal's structure and ground state.", "The gap in r²SCAN is typically 20 to 30% too narrow, by our tests."], "caution": "Some of these results are doubtful; see the notes after them.", "structure": {"cell": {"a": 3.69, "c": 12.695}, "sites": [["La", "2g", 0, 0.5, 0.3844], ["Zn", "1a", 0, 0, 0], ["Ti", "2g", 0, 0.5, 0.7942], ["O", "2e", 0, 0, 0.2454], ["O", "2f", 0.5, 0.5, 0.2502], ["O", "2g", 0, 0.5, 0.5741], ["O", "2g", 0, 0.5, 0.9353]], "relaxed_in": "r²SCAN", "starting_structure": "a calculated one from the Materials Project"}, "values": {"net_doping_per_cm3": [1e+18, 1e+19, 1e+20, 1e+21], "seebeck_coefficient_microvolt_per_K": {"300 K": [662, 464, 267, 104], "600 K": [762, 563, 367, 186], "900 K": [826, 628, 430, 241]}, "seebeck_coefficient_with_scattering_by_density_of_states_microvolt_per_K": {"300 K": [640, 442, 242, 38], "600 K": [701, 503, 305, 115], "900 K": [757, 558, 361, 172]}, "seebeck_coefficient_by_axis_microvolt_per_K": {"a": {"300 K": [662, 464, 267, 104], "600 K": [761, 563, 366, 185], "900 K": [826, 627, 430, 241]}, "c": {"300 K": [967, 767, 556, 236], "600 K": [866, 668, 466, 244], "900 K": [872, 674, 474, 269]}}, "conductivity_over_relaxation_time_1e18_per_ohm_m_s": {"300 K": [0.012, 0.12, 1.2, 11], "600 K": [0.0099, 0.099, 0.98, 8.9], "900 K": [0.0085, 0.084, 0.84, 7.9]}, "conductivity_over_relaxation_time_by_axis_1e18_per_ohm_m_s": {"a": {"300 K": [0.018, 0.18, 1.8, 16], "600 K": [0.015, 0.15, 1.5, 13], "900 K": [0.013, 0.13, 1.3, 12]}, "c": {"300 K": [2.5e-05, 0.00025, 0.003, 0.11], "600 K": [9.6e-05, 0.00096, 0.01, 0.12], "900 K": [0.00012, 0.0012, 0.012, 0.12]}}, "fermi_level_below_the_valence_band_top_eV": {"300 K": [-0.14, -0.08, -0.02, 0.08], "600 K": [-0.34, -0.22, -0.1, 0.04], "900 K": [-0.56, -0.39, -0.21, -0.01]}, "conductivity_mass_in_electron_masses": {"300 K": [2.3, 2.3, 2.3, 2.6], "600 K": [2.8, 2.8, 2.9, 3.2], "900 K": [3.3, 3.3, 3.4, 3.5]}, "seebeck_mass_in_electron_masses": {"300 K": [3.7, 3.7, 3.6, 3.8], "600 K": [4.0, 4.0, 4.0, 4.2], "900 K": [4.4, 4.4, 4.4, 4.5]}, "highest_power_factor_over_relaxation_time_1e10_W_per_m_K2_s": {"300 K": 12, "600 K": 31, "900 K": 46}, "doping_at_that_power_factor_per_cm3": {"300 K": 1e+21, "600 K": 1e+21, "900 K": 1e+21}, "seebeck_coefficient_at_that_power_factor_microvolt_per_K": {"300 K": 104, "600 K": 186, "900 K": 241}, "gap_of_these_bands_eV": 2.74}, "ground_state": {"method": "r²SCAN", "program": "dft", "energy_above_hull_meV_per_atom": 90, "magnetic_order": "none"}, "notes_on_the_results": {"notes": ["The bands have a gap of 2.74 eV, against a gap of 2.74 eV without spin–orbit coupling. r²SCAN puts empty f bands too low and filled ones too high, so these results would be unreliable if the narrow f bands of La lay near a band edge, which this calculation doesn't tell.", "The sums count the calculated bands' states within 1.2 eV of the band edges, with BoltzTraP2's limit on the Fermi function's argument (fd._FD_XMAX) set to 60. For the second set, our script finds the mean squared velocity at each energy in bins of 0.005 meV, on up to eight randomly shifted k-meshes.", "BoltzTraP2 interpolated the bands from 441 k-points that symmetry leaves distinct, and misses further points near the edges by about 1 meV. The crystal's lattice planes lie up to 12.7 Å apart, so each k-point near a band edge was put on a line of 16 across the zone, at right angles to those planes. As a check, the sums were repeated with lines of half as many, and with a Fourier series that is smoother from one line to the next, each time with other random shifts. That changes the given tables of Seebeck coefficients and conductivities by 1% or less, with a coefficient's size taken as at least 86 μV/K and at most 500.", "The values without an axis are for grains of all orientations side by side. It can conduct under 5% as well along c as it does at best, so the coefficient there is of little use.", "The highest power factor is sought among the dopings of 10¹⁷ to 10²¹ per cm³ that give the coefficient the carriers' own sign, and leave the Fermi level within 0.5 eV of the gap. At 300, 600 and 900 K it is still rising at one of those limits."]}, "run_times": {"this_property": ["r²SCAN+SOC single point with band energies, 3 runs (13 atoms, 50 k-points): from 10 s (bands at 36 k-points) to 22 s (bands at 30 k-points) on 16 vCPUs, summing to 48 s.", "r²SCAN+SOC single point with band energies, 2 runs (13 atoms, 50 k-points): 6.2 min (bands at 159 k-points) and 6.9 min (bands at 158 k-points) on 4 vCPUs (Intel Xeon).", "BoltzTraP2, band interpolation and Boltzmann transport, 3 runs (13 atoms, 26 bands): from 34 s (241 irreducible k-points) to 43 s (441 irreducible k-points) on 4 vCPUs (AMD EPYC), summing to 1.9 min.", "Together these used 73 vCPU-minutes."]}}